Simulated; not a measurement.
{"formula": "BaPdBr5", "space_group": "C2/c", "property": "plasma frequency and Fermi velocity", "method": {"name": "r²SCAN+rVV10", "program": "The DFT code and BoltzTraP2 26.3.1", "known_error": "In our tests on 28 metals, its plasma frequencies missed the measured ones by 13% in the median and were mostly too high, most of all in the magnets Fe and FeSn, at 1.7 and 2.6 times the measured."}, "caution": "Some of these results are doubtful; see the notes after them.", "values": {"plasma_frequency_eV": null, "rms_fermi_velocity_1e5_m_per_s": null, "resistivity_times_mean_free_path_1e-16_ohm_m2": null}, "structure": {"cell": {"a": 11.764, "b": 6.86, "c": 10.997, "beta": 113.56}, "sites": [["Ba", "4e", 0, 0.4833, 0.25], ["Pd", "4a", 0, 0, 0], ["Br", "4e", 0, 0.9722, 0.25], ["Br", "8f", 0.1237, 0.3017, 0.5483], ["Br", "8f", 0.1873, 0.1979, 0.115]], "relaxed_in": "r²SCAN+rVV10", "starting_structure": "a calculated one from the Alexandria database"}, "ground_state": {"method": "r²SCAN+rVV10", "program": "dft", "energy_above_hull_meV_per_atom": 31, "magnetic_order": "none"}, "notes_on_the_results": {"notes": ["The sums over the Fermi surface are at 300 K, without spin–orbit coupling. The plasma frequency is Drude's, unscreened. All electrons are taken to have one mean free path λ, which isn't calculated. Correlations that make electrons heavier are left out. The figures below failed a check, so they are only a guide, and aren't given as values.", "The plasma frequency is 2.99 eV along c, 0.41 along b and 0.35 normal to the bc plane, with a root mean square of 1.75. The root-mean-square velocity is 5.90 × 10⁵ m/s. On their own k-mesh, these sums have 0.098 states per eV and atom at the Fermi level.", "The resistivity times λ is 36.5 × 10⁻¹⁶ Ω m² along c, 1100 along b and 1600 normal to the bc plane, with a harmonic mean of 104. A product of over 999 isn't given as a value, since it is only rough, and the k-mesh's noise can make it far too low.", "These figures aren't settled: between the two densest k-meshes that were used, the lowest, the middle and the highest plasma frequency differ by 0.15, 0.13 and 0.45 eV, and their root mean square by 14%.", "These figures fail our check of the slopes at some points, where the interpolated ones are about 19% too shallow.", "The remaining notes are on the crystal's structure and ground state.", "The crystal's relaxation moved far from the starting structure.", "The crystal's strongest bonds, judged by their lengths, formed layers before its relaxation, and now form a three-dimensional network.", "The ground state's bands, in r²SCAN+rVV10, touch or overlap only slightly, and that functional can close a real gap."]}, "run_times": {"this_property": ["r²SCAN+rVV10 single point with band energies, 21 runs (14 atoms, 64 k-points): from 22 s (bands at 152 k-points) to 1.9 min (bands at 987 k-points) on 16 vCPUs (Intel Xeon), summing to 23 min.", "BoltzTraP2, band interpolation and Boltzmann transport, 5 runs (14 atoms, 4 bands): from 3 s (57 irreducible k-points) to 49 s (2,842 irreducible k-points) on 4 vCPUs (AMD EPYC), summing to 63 s.", "BoltzTraP2, band interpolation and Boltzmann transport (14 atoms, 4 bands, 8,878 irreducible k-points): 7.7 min on 32 vCPUs (AMD EPYC).", "Together these used 10 vCPU-hours."]}}